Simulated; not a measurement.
{"formula": "Ge4SeS3", "space_group": "P-1", "property": "a dopant's or impurity's charge states, levels and formation energy", "of": {"defect": "interstitial P"}, "series": ["Guests between the atoms in Ge4SeS3 (P-1)", "P between the atoms in different crystals"], "results": {"r²SCAN+rVV10": {"method": {"name": "r²SCAN+rVV10 supercell at one k-point, searched from several starting structures in PBEsol, corrected for its size, and set against HSE06's band edges, with the energies of the states that are stable or nearly so from a larger supercell of 144 atoms at four k-points", "program": "VASP 6.6.1 for the supercells and the alignment of the band edges, and our DFT code for the host's permittivities, gap in HSE06 and competing phases, with our own scripts for the search, the relaxations and the size correction", "known_error": "As it's run here, against 10 measured levels of interstitials (all in Si or Ge), this method was 0.08 eV off on average, or 7% of the gap (18% at worst), where guessing mid-gap is 27% off. Any that it didn't find in the gap (2) count as at its edge. That passed our mark. The tests of the method as it's run here weren't blind: the calculation, and our rules for which values count, were refined after results on those cases had been seen, though nothing was fitted to them. Formation energies were checked only for 8 interstitial 3d metals in Si, and were 0.43 eV (16%) from measured ones on average, and mostly too low.", "formation_energies": "They are VASP's, all raised by 0.03 eV, which is our DFT code's difference from it on single points at a charge of −1, each with its own elements. That is because VASP's PAW files here are lighter."}, "values": {"host_band_gap_in_HSE06_eV": 1.62, "stable_charges": [3, 1, -1], "further_charges_may_be_stable": true, "transition_levels": [{"charges": "+3/+1", "above_valence_band_eV": 0.12, "below_conduction_band_eV": 1.5}, {"charges": "+1/-1", "above_valence_band_eV": 0.19, "below_conduction_band_eV": 1.43}], "formation_energy_with_fermi_level_at_valence_band_top_eV": {"+3": 1.43, "+2": 1.57, "+1": 1.66, "0": 1.94, "-1": 2.04}, "formation_energy_with_fermi_level_in_mid_gap_eV": 1.23, "growth_for_these_energies": {"favours_the_defect": "most", "chemical_potentials_from_elements_at_0_K_eV": {"P": -0.09}, "in_equilibrium_with": ["the phases into which the crystal would decompose, in its place", "elemental Ge", "solid GePS (structure by analogy)", "solid GeS₂ from the Materials Project"]}}, "bader_charges": {"method": "Bader's partition of r²SCAN+rVV10's density in our DFT code, on VASP's structures and spins, in units of e. They are usually much smaller than formal charges.", "by_the_cell's_charge": {"+3": {"guest": 0.66, "nearest_neighbours": [{"element": "Se", "count": 1, "mean_charge": -0.46, "in_the_perfect_crystal": -0.68}, {"element": "S", "count": 2, "mean_charge": -0.73, "in_the_perfect_crystal": -0.86}]}, "+1": {"guest": -0.03, "nearest_neighbours": [{"element": "Ge", "count": 2, "mean_charge": 0.9, "in_the_perfect_crystal": 0.8}, {"element": "S", "count": 1, "mean_charge": -0.78, "in_the_perfect_crystal": -0.86}]}, "−1": {"guest": -0.08, "nearest_neighbours": [{"element": "Ge", "count": 3, "mean_charge": 0.71, "in_the_perfect_crystal": 0.82}, {"element": "S", "count": 1, "mean_charge": -0.93, "in_the_perfect_crystal": -0.86}]}}}, "second_code": {"method": "Our DFT code repeated the stable states in r²SCAN+rVV10 as single points on VASP's structures and spins, with its own PAW files and its own energies of the elements. It then searched each for a lower electronic state, with the spin free and the atoms held. The structures, the band edges, any change in a larger supercell and any hydrogen-like estimate are taken from the first calculation, so those aren't checked.", "levels_above_valence_band": {"(+3/+1)": {"VASP_eV": 0.12, "dft_eV": 0.12, "difference_as_percent_of_the_gap": 0.2}, "(+1/−1)": {"VASP_eV": 0.19, "dft_eV": 0.2, "difference_as_percent_of_the_gap": 0.5}}, "formation_energy_from_the_elements_in_mid_gap": {"VASP_eV": 1.12, "dft_eV": 1.15, "difference_as_percent": 2.5}, "search_by_charge": {"+3": "It found no state more than 0.05 eV lower.", "+1": "It found no state more than 0.05 eV lower.", "−1": "It found no state more than 0.05 eV lower."}}, "g0w0": {"method": "Our DFT code ran G₀W₀ from r²SCAN, without spin–orbit coupling, on the host's own cell, with a k-mesh of 3×3×2, and on the defect's closed shells, with the supercell's 64 sites and one k-point. A closed shell's quasiparticle gives the level with the atoms held, and our own code corrects that for the cell's size, taking its charge as a point. VASP's energy of the relaxation that follows is added where an electron leaves, and subtracted where one arrives. A level that takes several electrons at once is the mean of its steps. These levels weren't converged in the cell's size or checked against measurements, and a d or f level can depend strongly on the functional from which G₀W₀ starts.", "host's_gap_eV": 1.77, "levels": {"(+3/+1)": {"r²SCAN+rVV10's_level_as_percent_of_HSE06's_gap": 7, "G₀W₀'s_level_above_its_valence_band_eV": 0.17, "as_percent_of_its_gap": 9, "steps": [{"from_charge": 3, "to_charge": 2, "G₀W₀'s_level_with_the_atoms_held_eV": 0.99, "r²SCAN+rVV10's_relaxation_energy_eV": 0.82, "change_in_a_larger_supercell_eV": 0.09}, {"from_charge": 1, "to_charge": 2, "G₀W₀'s_level_with_the_atoms_held_eV": -0.2, "r²SCAN+rVV10's_relaxation_energy_eV": 0.14, "change_in_a_larger_supercell_eV": 0.13}]}}}}, "HSE06": {"method": {"name": "HSE06 supercell at one k-point, with the atoms relaxed from where r²SCAN+rVV10 left them after a search in PBEsol, and corrected for its size, with r²SCAN+rVV10's changes of energy in a larger supercell of 144 atoms at four k-points", "program": "Our DFT code, after the semilocal runs in VASP 6.6.1, with our own scripts for the search, the relaxations and the size correction", "known_error": "As it's run here, against 9 measured levels of interstitials (all in Si or Ge), this method was 0.13 eV off on average, or 12% of the gap (28% at worst), where guessing mid-gap is 26% off. Any that it didn't find in the gap (2) count as at its edge. That missed our pass mark, since it lacked over a fifth of the levels. It gave no value for 1 more. The tests of the method as it's run here weren't blind: the calculation, and our rules for which values count, were refined after results on those cases had been seen, though nothing was fitted to them."}, "values": {"host_band_gap_eV": 1.64, "stable_charges": [3, 1, -1], "further_charges_may_be_stable": true, "transition_levels": [{"charges": "+3/+1", "above_valence_band_eV": 0.17, "below_conduction_band_eV": 1.47}, {"charges": "+1/-1", "above_valence_band_eV": 0.26, "below_conduction_band_eV": 1.37}]}}, "DD-RSH-CAM": {"method": {"name": "DD-RSH-CAM supercell at one k-point, with the atoms relaxed from where r²SCAN+rVV10 left them after a search in PBEsol, and corrected for its size, with r²SCAN+rVV10's changes of energy in a larger supercell of 144 atoms at four k-points", "program": "Our DFT code, after the semilocal runs in VASP 6.6.1, with our own scripts for the search, the relaxations and the size correction", "known_error": "As it's run here, against 9 measured levels of interstitials (all in Si or Ge), this method was 0.23 eV off on average, or 20% of the gap (54% at worst), and mostly too high, where guessing mid-gap is 26% off. Any that it didn't find in the gap (2) count as at its edge. That missed our pass mark, since it lacked over a fifth of the levels. It gave no value for 1 more. The tests of the method as it's run here weren't blind: the calculation, and our rules for which values count, were refined after results on those cases had been seen, though nothing was fitted to them."}, "values": {"host_band_gap_eV": 1.57, "stable_charges": [3, 1, 0, -1], "further_charges_may_be_stable": true, "transition_levels": [{"charges": "+3/+1", "above_valence_band_eV": 0.18, "below_conduction_band_eV": 1.39}, {"charges": "+1/0", "above_valence_band_eV": 0.26, "below_conduction_band_eV": 1.31, "doubt": "One of its states may have a widely spread carrier, so it is less sure"}, {"charges": "0/-1", "above_valence_band_eV": 0.29, "below_conduction_band_eV": 1.28, "doubt": "Its hole may be widely spread, which in so small a cell makes it too deep"}]}}}, "formation_energy_from_the_elements_in_mid_gap": {"about": "The guest comes from its element at 0 K, and any atom that it replaces returns to its own, so no compound limits their chemical potentials. The Fermi level is in the middle of HSE06's gap, and each method has its own lowest charge there. The elements have r²SCAN's structures and magnetic orders in each method, but for weak moments and moves worth under 0.05 eV, and any change that r²SCAN found in a larger supercell is added in each. Unless it's noted otherwise, the r²SCAN and rev-vdW-DF2 values are VASP's, shifted by our DFT code's difference from it on single points in r²SCAN. The HSE06 value comes from the same code and supercells as its levels, with no dispersion forces. The rev-vdW-DF2 value comes from single points in VASP on r²SCAN's structures and spins, at each charge within 0.5 eV of the lowest in r²SCAN. HSE06's and rev-vdW-DF2's formation energies haven't been checked against measurements.", "r²SCAN+rVV10": {"program": "VASP, shifted towards our DFT code", "charge": -1, "energy_eV": 1.15}, "HSE06": {"program": "our DFT code", "charge": -1, "energy_eV": 1.25, "by_charge_with_fermi_level_at_valence_band_top_eV": {"+3": 1.21, "+1": 1.54, "−1": 2.07}}, "rev-vdW-DF2": {"program": "VASP, shifted towards our DFT code", "charge": -1}}, "explaining_quantities": {"about": "These are for the first supercell, and the charges that came out stable, except those whose energy is only an estimate. Each functional relaxes from the last one's structure, and stops once it's predicted to gain under 8 meV more (16 in r²SCAN, after its first step), so distances may be a few hundredths of an Å off its own minimum, or still the last one's. One k-point can split bonds that should be equal, by as much as 6% for a soft centre in a narrow gap, and so a splitting of that size doesn't show a real distortion. A guest's move off its site may be false too. Orbitals are Kohn–Sham ones at the supercell's one k-point, which misses the band edges, and count from that functional's own valence-band top with no correction for the cell's charge, so they aren't transition levels. The nearest atoms needn't all be bonded.", "host_band_edges_on_r²SCAN+rVV10's_structure_with_the_mean_potentials_aligned": {"r²SCAN+rVV10": {"valence_band_top_eV": 0.0, "conduction_band_bottom_eV": 1.24}, "HSE06": {"valence_band_top_eV": -0.19, "conduction_band_bottom_eV": 1.43}}, "host_static_permittivity_in_r²SCAN_principal_values": [16.8, 17.2, 20.9], "r²SCAN+rVV10": {"moments_and_shares": "within VASP's atomic spheres", "by_charge": {"+3": {"nearest_atoms_Å": {"S": [2.1, 2.17], "Se": [2.39], "Ge": [2.82]}, "largest_move_of_a_host_atom_Å": 1.36, "the_cell's_moment_μB": 0, "highest_filled_orbital": {"percent_on_the_guest": 1}, "lowest_empty_orbital": {"eV": 1.0, "percent_on_the_guest": 9}}, "+1": {"nearest_atoms_Å": {"S": [2.09], "Ge": [2.35, 2.48, 2.57]}, "largest_move_of_a_host_atom_Å": 0.69, "the_cell's_moment_μB": 0, "highest_filled_orbital": {"eV": -0.08, "percent_on_the_guest": 10}, "lowest_empty_orbital": {"eV": 1.08, "percent_on_the_guest": 10}}, "-1": {"nearest_atoms_Å": {"S": [2.04], "Ge": [2.4, 2.42, 2.43]}, "largest_move_of_a_host_atom_Å": 1.39, "the_cell's_moment_μB": 0, "highest_filled_orbital": {"eV": 0.11, "percent_on_the_guest": 6}, "lowest_empty_orbital": {"eV": 1.38, "percent_on_the_guest": 0}}}}, "HSE06": {"moments_and_shares": "Hirshfeld's and Voronoi's, in our DFT code", "by_charge": {"+3": {"nearest_atoms_Å": {"S": [2.1, 2.15], "Se": [2.35], "Ge": [2.84]}, "largest_move_of_a_host_atom_Å": 1.37, "the_cell's_moment_μB": 0, "highest_filled_orbital": {"eV": -0.26, "percent_on_the_guest": 2}, "lowest_empty_orbital": {"eV": 1.47, "percent_on_the_guest": 8}}, "+1": {"nearest_atoms_Å": {"S": [2.08], "Ge": [2.33, 2.47, 2.59]}, "largest_move_of_a_host_atom_Å": 0.67, "the_cell's_moment_μB": 0, "highest_filled_orbital": {"eV": -0.06, "percent_on_the_guest": 11}, "lowest_empty_orbital": {"eV": 1.57, "percent_on_the_guest": 8}}, "-1": {"nearest_atoms_Å": {"S": [2.04], "Ge": [2.42, 2.42, 2.44]}, "largest_move_of_a_host_atom_Å": 1.39, "the_cell's_moment_μB": 0, "highest_filled_orbital": {"eV": 0.12, "percent_on_the_guest": 8}, "lowest_empty_orbital": {"eV": 1.79, "percent_on_the_guest": 0}}}}, "DD-RSH-CAM": {"moments_and_shares": "Hirshfeld's and Voronoi's, in our DFT code", "by_charge": {"+3": {"nearest_atoms_Å": {"S": [2.1, 2.15], "Se": [2.36], "Ge": [2.82]}, "largest_move_of_a_host_atom_Å": 1.37, "the_cell's_moment_μB": 0, "highest_filled_orbital": {"eV": -0.25, "percent_on_the_guest": 1}, "lowest_empty_orbital": {"eV": 1.43, "percent_on_the_guest": 8}}, "+1": {"nearest_atoms_Å": {"S": [2.08], "Ge": [2.34, 2.48, 2.59]}, "largest_move_of_a_host_atom_Å": 0.68, "the_cell's_moment_μB": 0, "highest_filled_orbital": {"eV": -0.05, "percent_on_the_guest": 10}, "lowest_empty_orbital": {"eV": 1.54, "percent_on_the_guest": 7}}, "0": {"nearest_atoms_Å": {"S": [2.04], "Ge": [2.44, 2.45, 2.48]}, "largest_move_of_a_host_atom_Å": 1.38, "the_cell's_moment_μB": 1, "moment_on_the_guest_μB": 0.08, "highest_filled_orbital": {"eV": 0.09, "percent_on_the_guest": 7}, "lowest_empty_orbital": {"eV": 0.57, "percent_on_the_guest": 8}}, "-1": {"nearest_atoms_Å": {"S": [2.04], "Ge": [2.43, 2.43, 2.45]}, "largest_move_of_a_host_atom_Å": 1.39, "the_cell's_moment_μB": 0, "highest_filled_orbital": {"eV": 0.13, "percent_on_the_guest": 7}, "lowest_empty_orbital": {"eV": 1.74, "percent_on_the_guest": 0}}}}}, "structure": {"host": {"relaxed_in": "r²SCAN+rVV10", "relaxed_by": "our DFT code", "cell": {"a": 5.773, "b": 5.773, "c": 11.269, "alpha": 101.96, "beta": 101.63, "gamma": 101.46}, "sites": [["Ge", "2i", 0.1141, 0.2519, 0.1172], ["Ge", "2i", 0.2436, 0.6238, 0.6297], ["Ge", "2i", 0.2426, 0.8629, 0.371], ["Ge", "2i", 0.3783, 0.2491, 0.8775], ["Se", "2i", 0.299, 0.2985, 0.3499], ["S", "2i", 0.1939, 0.2135, 0.657], ["S", "2i", 0.2077, 0.6946, 0.1495], ["S", "2i", 0.2966, 0.8087, 0.8512]], "starting_structure": "an ordered model of a disordered alloy, made by putting other elements into a structure from the Materials Project or the Crystallography Open Database and relaxing it with the learned potential PET-OMat"}, "defect_in_r²SCAN+rVV10": {"supercell_vectors_Å": [[2.353, -11.303, 0.0], [-11.546, -0.059, -0.001], [-3.515, 2.827, -10.665]], "the_16_nearest_atoms_from_the_guest_by_charge_Å": {"+3": [["S", 1.58, -1.14, -0.78], ["S", -1.08, -1.06, 1.55], ["Se", 0.87, 1.64, 1.51], ["Ge", -2.26, -0.42, -1.62], ["Ge", 0.08, 2.5, -1.58], ["S", -2.27, 1.97, -0.89], ["Ge", 0.8, -0.46, 3.04], ["Ge", 0.31, -0.04, -3.5], ["Ge", -2.5, 2.25, 1.6], ["S", -0.81, -3.87, -0.67], ["Ge", 1.56, -3.63, -0.96], ["Ge", -1.14, -3.6, 1.7], ["Ge", 4.05, -0.63, -0.89], ["S", 3.75, 1.76, -0.69], ["Ge", 3.45, 2.17, 1.68], ["S", 0.3, -2.42, -3.89]], "+1": [["S", 1.29, -0.9, -1.38], ["Ge", -2.12, -0.1, -1.0], ["Ge", 0.16, 2.41, -0.56], ["Ge", -0.25, 0.39, 2.53], ["Se", -0.02, -2.13, 2.55], ["Se", -2.42, 2.25, -0.71], ["S", 2.15, 0.75, 2.59], ["Ge", 3.57, -0.39, -0.54], ["S", -1.73, -0.77, -3.12], ["S", 0.48, 2.12, -2.93], ["Se", -1.04, -3.5, -0.64], ["Ge", 0.56, -0.15, -3.77], ["Ge", 1.58, -3.49, -0.57], ["Se", 3.35, 2.12, -0.69], ["Ge", -2.53, -2.52, 2.32], ["S", -4.28, -0.83, -0.71]], "-1": [["S", -1.17, 1.02, 1.32], ["Ge", 2.24, 0.54, 0.67], ["Ge", -0.89, 0.67, -2.15], ["Ge", -0.05, -2.33, 0.68], ["S", 2.63, 0.21, -1.68], ["S", 0.29, -2.65, -1.68], ["S", -0.96, 3.03, -1.54], ["S", -3.2, 0.23, -1.49], ["Se", 1.9, 3.07, 0.6], ["Se", -2.61, -2.56, 0.61], ["Ge", -1.33, 3.49, 0.84], ["Ge", -3.69, 0.57, 0.89], ["Ge", 2.67, -2.21, -1.96], ["Se", 3.1, -2.51, 0.56], ["Ge", 1.73, -1.47, 3.48], ["Ge", 1.4, 3.49, -1.87]]}}}, "notes": {"on all the methods": ["Charges from +3 to −3 were calculated, in a supercell of 64 atoms whose images lie 11.5 Å apart. There, at one mean-value k-point, away from Γ, VASP relaxed 247 defect structures with PBEsol, and then, with r²SCAN+rVV10, the best at each charge that the defect held. A relaxation stops, often at its first step in the second functional, once it is predicted to gain under 4 meV more in the first or 8 meV in the second (16 after its first step), and that gain is counted. One that runs out of steps may have up to 50 meV left. The size correction (after Kumagai and Oba) uses a static permittivity of 17 to 21 by axis. Of the structures in PBEsol, 120 began from random places, at charges of +3, +2, +1, 0 and −1. An earlier best structure at each such charge was also relaxed further in PBEsol, towards a tolerance of 0.2 meV. Where PBEsol left other forms near the best there, the lowest few were relaxed in r²SCAN+rVV10 too. Last, five in PBEsol began from the best structure of a nearby charge. That stage, with its finds carried to nearby charges, lowered the first supercell's own state by 0.15 eV at +3 and 0.12 eV at +1. Since the first supercell's size can decide between close structures, two more of them, at a charge of +2, were relaxed in r²SCAN+rVV10 in a larger one too. No clearly lower state came of that.", "Only its likeliest places and some random ones were calculated, so a lower one may have been missed.", "A guest that takes a host atom's site, and leaves that atom between the others, can count as this defect too, but the search often misses such forms. The values aren't compared with those of the two as separate defects, which may cost less.", "Only the nearest neighbours are listed, so longer bonds may be left out.", "Every value leaves out spin–orbit coupling, which in r²SCAN+rVV10 hardly changes the host's gap.", "The host was relaxed with its symmetry kept. On a coarser k-mesh that both codes took, VASP's gap with the supercell's PAW files differs from our DFT code's in HSE06 by +0.005 eV (+0.3%), and in DD-RSH-CAM by +0.045 eV (+2.9%). The conduction-band bottom is set by our DFT code's gap, so depths below it from VASP's cells would change by as much against VASP's own.", "DD-RSH-CAM's share of exact exchange comes from the electronic permittivity in r²SCAN, and wasn't made self-consistent. Fitted to the screening in the random-phase approximation on r²SCAN's bands, its inverse range is 1.26 Å⁻¹.", "The search can still miss a lower structure. In 91 settled defects of a random sample, twelve further random starting structures at each charge that they held lowered the least energy at some Fermi level by over 0.1 eV in 11, in r²SCAN's first supercell. The median of those falls was 0.4 eV (17% of the gap), and the largest 1.9 eV. Counting unstable charges too, 27 of 424 states fell by over 0.1 eV. This record's search had one more round than was tested there, and how often that still misses a structure wasn't measured.", "At a charge of +3 and +1, the search's last stage replaced its earlier state, for a gain of under 0.5 eV. That earlier state could still be the lower in a larger supercell or a hybrid.", "To scale any error here, 0.1 eV is 6.2% of this crystal's gap in HSE06. The tests and other runs of ours that the methods' notes cite mostly used earlier builds of the programs."], "on r²SCAN+rVV10": ["Aligned by the mean electrostatic potential, HSE06's valence-band top lies 0.19 eV below r²SCAN+rVV10's, and its conduction-band bottom 0.19 eV above r²SCAN+rVV10's, whose gap is 1.24 eV with the supercell's settings. Unless it is said below, a deep level stays put while those edges move, so its depth changes by that edge's shift.", "With r²SCAN+rVV10, VASP also relaxed the states that are stable or nearly so in a larger supercell, of 144 atoms whose images lie 15.3 Å apart, and corrected them likewise. That changed their energies by −0.09 eV at +3, +0.01 eV at +2, +0.13 eV at +1, +0.05 eV at 0 and −0.08 eV at −1. In that cell they and the perfect crystal were last relaxed with four k-points in place of one, which by itself changed their energies by up to 0.08 eV, except that a state with a trapped or a widely spread carrier kept one, and takes that change from a state without it. The results include those changes, while the structures and the relaxation that follows a capture are the first cell's. Any other charge takes the change of the nearest one that was repeated. Counting from the valence-band top, the first cell alone gave (+3/+1) at 0.00 eV; (+1/−1) at 0.30 eV. A still larger cell might move (+3/+1) and (+1/−1) by up to as much again, either way.", "The level (+3/+1) takes more than one electron at once, but there the charge +2 lies 0.02 eV higher, so near that a negative U isn't shown. The level (+1/−1) takes more than one electron at once, but there the charge 0 lies 0.09 eV higher, so near that a negative U isn't shown.", "At a charge of −1, it has 1 S at 2.04 Å and 3 Ge at 2.40 to 2.43 Å, and one S atom has moved 1.4 Å away from it. At a charge of +1, it has 1 S at 2.09 Å and 2 Ge at 2.35 to 2.48 Å. At a charge of +3, it has 2 S at 2.10 to 2.17 Å and 1 Se at 2.39 Å, and one Ge atom has moved 1.4 Å away from it.", "These energies put the crystal 27 meV per atom above its competing phases of other formulas, which is within the functional's error, so it is taken as level with them, which narrows the chemical potentials' range or fixes them. From its element at 0 K, whatever else that would form, it costs 0.08 eV less.", "The following capture's numbers are only for information, and aren't settled, since a carrier has a wide orbital, which so small a cell confines. At a charge of +1 the defect can capture an electron from the conduction-band bottom, which frees 1.34 eV. The atoms then rearrange, by 19.0 amu^½ Å in mass-weighted distance. An atom moves by 1.5 Å or more, even to the nearest copy of the final structure. Any error in HSE06's gap passes into these energies. This capture is at the level (+1/0), 0.28 eV above the valence-band top and 1.34 eV below the conduction-band bottom. That isn't among the levels above, since the state at a charge of 0 misses being stable by 0.09 eV where it comes nearest. In that state, with one unpaired electron and 47% of the atoms' spin on two S, three Ge and one P, it has 1 S at 2.03 Å and 2 Ge at 2.43 Å, and one S atom has moved 1.4 Å away from it.", "That near the valence-band top, and at so high a charge, (+3/+1) may not lie in the gap at all, given the error of the correction for the cell's size. The search stops at a charge of +3, though the defect may have more electrons to lose. So a level may be missing, and the formation energy too high where the Fermi level is low.", "The level (+3/+1) lies inside r²SCAN's own valence band, and would leave the gap if it moved with that edge to HSE06's.", "The chemical potentials rest on energies at 0 K in r²SCAN+rVV10, by our DFT code, of the elements, the host and any competing phases, each relaxed within its symmetry and searched for lower magnetic states in small cells. Those phases were picked from lists of known and predicted crystals by earlier calculations and learned potentials' estimates, so one may have been missed. Unmeasured cells that seem to be only the host with a little of the guest weren't counted.", "The potentials depend on a compound of which our lists have no measured structure. If it isn't really so stable, the defect would usually cost less."], "on HSE06": ["Our DFT code then relaxed the perfect cell and six of the defect's structures in HSE06, on the same lattice but without dispersion forces. The perfect cell's atoms moved by up to 0.02 Å, which gained 0.02 eV, and the defect's structures were given the same moves beforehand. The valence-band top and the gap of 1.64 eV are HSE06's by our DFT code for the crystal's own cell, whose atoms were relaxed likewise, but on a k-mesh and with its symmetry kept. That widened the gap by 0.02 eV.", "At each structure's end our DFT code searched for a lower electronic state, with the net spin free. The atoms were held in that search, so it can miss a state that is lower only once they have moved. For the states that count it found none more than 0.03 eV lower.", "With r²SCAN+rVV10, VASP also relaxed the states that are stable or nearly so in a larger supercell, of 144 atoms whose images lie 15.3 Å apart, and corrected them likewise. That changed their energies by −0.09 eV at +3, +0.01 eV at +2, +0.13 eV at +1, +0.05 eV at 0 and −0.08 eV at −1. In that cell they and the perfect crystal were last relaxed with four k-points in place of one, which by itself changed their energies by up to 0.08 eV, except that a state with a trapped or a widely spread carrier kept one, and takes that change from a state without it. HSE06 wasn't run in that cell, and its energies at those charges are given the same changes. A still larger cell might move a level by up to as much again, either way. Any other charge takes the change of the nearest one that was repeated.", "As the Fermi level rises through the gap, the defect's charge goes from +3 to +1, then −1. (+3/+1) lies 0.17 eV above the valence-band top and 1.47 eV below the conduction-band bottom. It takes more than one electron at once, but there the charge +2 lies 0.09 eV higher, so near that a negative U isn't shown. (+1/−1) lies 0.26 eV above the valence-band top and 1.37 eV below the conduction-band bottom. It takes more than one electron at once, but there the charge 0 lies 0.02 eV higher, so near that a negative U isn't shown.", "Counting from the valence-band top, the study from r²SCAN+rVV10's energies, in HSE06's gap of 1.62 eV on r²SCAN's structure, has (+3/+1) at 0.11 eV; (+1/−1) at 0.19 eV.", "At a charge of −1, it has 1 S at 2.04 Å and 3 Ge at 2.42 Å, and one S atom has moved 1.4 Å away from it. At a charge of +1, it has 1 S at 2.08 Å and 2 Ge at 2.33 to 2.47 Å. At a charge of +3, it has 2 S at 2.10 to 2.15 Å and 1 Se at 2.35 Å, and one Ge atom has moved 1.4 Å away from it.", "The defect's own relaxation in HSE06 gained 0.03 eV at +3, 0.02 eV at +2, 0.03 eV at +1, 0.01 eV at 0 and 0.02 eV at −1.", "The following capture's numbers are only for information, and aren't settled, since one of its two states isn't counted as stable. At a charge of +1 the defect can capture an electron from the conduction-band bottom, which frees 1.35 eV. Of that relaxation, 0.05 eV is the correction for the cell's size, mostly for the ions' polarisation beyond it. The motion and its forces are only those within the cell. An atom moves by 1.5 Å or more, even to the nearest copy of the final structure. Any error in HSE06's gap passes into these energies. So this capture's relaxation probably includes a step from one well to another, which one pair of parabolas doesn't describe, and no phonon energy, Huang–Rhys factor, barrier or width is given. This capture is at the level (+1/0), 0.28 eV above the valence-band top and 1.35 eV below the conduction-band bottom. That isn't among the levels above, since the state at a charge of 0 misses being stable by 0.02 eV where it comes nearest. In that state, with one unpaired electron and 48% of the atoms' spin on two S, three Ge and one P, it has 1 S at 2.03 Å and 3 Ge at 2.44 to 2.48 Å, and one S atom has moved 1.4 Å away from it.", "That near the valence-band top, and at so high a charge, (+3/+1) may not lie in the gap at all, given the error of the correction for the cell's size. The search stops at a charge of +3, though the defect may have more electrons to lose. So a level may be missing where the Fermi level is low."], "on DD-RSH-CAM": ["Our DFT code then relaxed the perfect cell and six of the defect's structures in DD-RSH-CAM, on the same lattice but without dispersion forces. The perfect cell's atoms moved by up to 0.01 Å, which gained 0.01 eV, and the defect's structures were given the same moves beforehand. The valence-band top and the gap of 1.57 eV are DD-RSH-CAM's by our DFT code for the crystal's own cell, whose atoms were relaxed likewise, but on a k-mesh and with its symmetry kept. That widened the gap by 0.01 eV. DD-RSH-CAM's share of exact exchange falls from 100% at short range to 9% at long range, which is the inverse of the crystal's electronic permittivity, and is half way between at 0.4 Å.", "A carrier is widely spread in the hybrid. In so small a cell such a hole's exchange with itself and the size correction tend to make its level too deep, and it may really be shallow.", "At each structure's end our DFT code searched for a lower electronic state, with the net spin free. The atoms were held in that search, so it can miss a state that is lower only once they have moved. For the states that count it found none more than 0.03 eV lower.", "With r²SCAN+rVV10, VASP also relaxed the states that are stable or nearly so in a larger supercell, of 144 atoms whose images lie 15.3 Å apart, and corrected them likewise. That changed their energies by −0.09 eV at +3, +0.01 eV at +2, +0.13 eV at +1, +0.05 eV at 0 and −0.08 eV at −1. In that cell they and the perfect crystal were last relaxed with four k-points in place of one, which by itself changed their energies by up to 0.08 eV, except that a state with a trapped or a widely spread carrier kept one, and takes that change from a state without it. DD-RSH-CAM wasn't run in that cell, and its energies at those charges are given the same changes. A still larger cell might move a level by up to as much again, either way. Any other charge takes the change of the nearest one that was repeated.", "As the Fermi level rises through the gap, the defect's charge goes from +3 to +1, then 0, then −1. (+3/+1) lies 0.18 eV above the valence-band top and 1.39 eV below the conduction-band bottom. It takes more than one electron at once, but there the charge +2 lies 0.07 eV higher, so near that a negative U isn't shown. (+1/0) lies 0.26 eV above the valence-band top and 1.31 eV below the conduction-band bottom. (0/−1) lies 0.29 eV above the valence-band top and 1.28 eV below the conduction-band bottom.", "Counting from the valence-band top, the study from r²SCAN+rVV10's energies, in HSE06's gap of 1.6 eV, has (+3/+1) at 0.11 eV; (+1/−1) at 0.19 eV. That puts (+3/+1) 1.50 eV and (+1/−1) 1.43 eV below HSE06's conduction-band bottom.", "At a charge of −1, it has 1 S at 2.04 Å and 3 Ge at 2.43 Å, and one S atom has moved 1.4 Å away from it. At a charge of 0, with one unpaired electron and 46% of the atoms' spin on two S, three Ge and one P, it has 1 S at 2.04 Å and 3 Ge at 2.44 to 2.48 Å, and one S atom has moved 1.4 Å away from it. At a charge of +1, it has 1 S at 2.08 Å and 2 Ge at 2.34 to 2.48 Å. At a charge of +3, it has 2 S at 2.10 to 2.15 Å and 1 Se at 2.36 Å, and one Ge atom has moved 1.4 Å away from it.", "The defect's own relaxation in DD-RSH-CAM gained 0.03 eV at +3, 0.02 eV at +2, 0.02 eV at +1, 0.01 eV at 0 and 0.02 eV at −1. At a charge of 0 a carrier has a wide orbital, which in so small a cell gains up to 0.15 eV too much by exchange with itself, so it may be bound that much less.", "The following capture's numbers are only for information, and aren't settled, since a carrier has a wide orbital, which so small a cell confines. At a charge of 0 the defect can capture an electron from the conduction-band bottom, which frees 1.28 eV. The atoms then move, by 2.1 amu^½ Å in mass-weighted distance, and give 0.14 eV to phonons, so the emission peaks at 1.14 eV. Of that relaxation, 0.06 eV is the correction for the cell's size, mostly for the ions' polarisation beyond it. The motion and its forces are only those within the cell. By the forces that set off that motion, the phonons' mean energy is 24 meV, and so the Huang–Rhys factor is 5.7. That makes the band 0.14 eV wide at half its height in the cold, and 0.21 eV at 300 K. The two states' parabolas cross 2.3 eV up, which is the classical barrier to capture without light. Any error in DD-RSH-CAM's gap passes into these energies.", "That near the valence-band top, and at so high a charge, (+3/+1) may not lie in the gap at all, given the error of the correction for the cell's size. The search stops at a charge of +3, though the defect may have more electrons to lose. So a level may be missing where the Fermi level is low.", "The charge 0 is stable by only 0.01 eV, which is within this method's error, so it may not be stable at all."]}, "run_times": ["HSE06 single point, with a search for lower states, in our DFT code, 2 runs (64 to 65 atoms): 176 to 328 s each on 8 vCPUs (AMD EPYC, Intel Xeon).", "HSE06 relaxation, with a search for lower states, in our DFT code, 8 runs (64 to 65 atoms): 109 to 2,129 s each on 8 vCPUs (AMD EPYC, Intel Xeon).", "HSE06 band edges of the host in our DFT code, 2 runs (16 atoms): 18 to 26 s each on 16 vCPUs (AMD EPYC).", "HSE06 relaxation of the host's own cell in our DFT code (16 atoms): 64 s on 8 vCPUs (Intel Xeon).", "DD-RSH-CAM single point, with a search for lower states, in our DFT code, 2 runs (64 to 65 atoms): 337 to 376 s each on 8 vCPUs (AMD EPYC, Intel Xeon).", "DD-RSH-CAM relaxation, with a search for lower states, in our DFT code, 8 runs (64 to 65 atoms): 144 to 4,006 s each on 8 vCPUs (AMD EPYC, Intel Xeon).", "DD-RSH-CAM band edges of the host in our DFT code, 2 runs (16 atoms): 22 to 32 s each on 16 vCPUs (AMD EPYC).", "DD-RSH-CAM relaxation of the host's own cell in our DFT code (16 atoms): 215 s on 8 vCPUs (Intel Xeon).", "HSE06 single point of a reference in our DFT code (4 atoms): 9 s on 8 vCPUs (AMD EPYC).", "r²SCAN+rVV10 single point, with a search for lower states, in our DFT code, 4 runs (64 to 65 atoms): 55 to 96 s each on 8 vCPUs (AMD EPYC, Intel Xeon).", "r²SCAN+rVV10 single point of a reference in our DFT code (4 atoms): 10 s on 8 vCPUs (Intel Xeon).", "G₀W₀ of the host in our DFT code (16 atoms): 107 s on 16 vCPUs (Intel Xeon).", "G₀W₀ of a doped supercell in our DFT code, 2 runs (65 atoms): 88 to 93 s each on 16 vCPUs (AMD EPYC)."]}